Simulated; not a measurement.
{"title": "The residual resistivity of amorphous Ti72Si18O10", "composition, at.%": {"Ti": 72.1, "Si": 17.9, "O": 10.0}, "series": ["The residual resistivity of amorphous Ti–Si–O with Ti:Si about 4:1", "The residual resistivity of amorphous Ti–Si–O with about 10 at.% O"], "method": "The Kubo–Greenwood formula, summed by our own script on the levels and velocities of plane-wave PAW DFT in VASP 6.6.1, in r²SCAN, PBEsol and LDA, all on structures that PBEsol relaxed at 520 eV on 2×2×2 k-points. Each method has one self-consistent run on each cell, on 8 other inequivalent k-points, at 400 eV, with a Gaussian smearing of 0.1 eV and the PBE PAW datasets O, Si and Ti_pv. The runs have no spin, and no moments were tried. A periodic cell conducts perfectly by itself, so each one's conductivity, as a mean over directions, was summed with an added scattering rate η of 0.1 to 0.5 eV (a Lorentzian's half width), and fitted to 1/(ρ + aη) + cη. The result is the cells' mean ρ, and the extrapolation is our own. The atoms are at rest, so it leaves out phonons, as well as grain boundaries, surfaces, spin–orbit coupling and localisation beyond the cell.", "structures found by": "Three glasses of 140 atoms in a cube were quenched on the learned potential PET-MAD-XS, which has no spin, with every mass set to 40 u. Each random packing was held at 3200 K for 4 ps, cooled to 960 K at a fixed volume, in 20 ps, and then further at zero pressure. The learned potential PET-MAD relaxed its atoms, and PBEsol then relaxed those and its volume. That is a far faster quench than any real one, and a deposited film may be less dense, differently ordered, partly crystalline or of several phases.", "our tests": "We haven't tested the size of the glass's cell, or the speed of its quench.", "lab check": "This method missed its lab check on glasses. r²SCAN (or PBEsol, for one with moments) was off by a factor of 1.5 on average, where our limit for passing is 1.35, against the measured resistivities of 14 amorphous alloys of transition metals with Si, Al or N. It was too low for 12 of them, and sevenfold too low for the richest in Si. It also put two of Ti with Si in the wrong order, among three pairs that differ only in composition. All were of two elements, only one had N, and none had Cu, Ru, Rh, Ir, B, C, O or two transition metals.", "results": {"r²SCAN": {"the residual resistivity, in µΩ·cm": 205, "the same from each cell alone, µΩ·cm": [209, 200, 207], "the same from η of 0.2 to 0.6 eV, µΩ·cm": 202, "states at the Fermi level, per eV and atom": 0.86}, "PBEsol": {"the residual resistivity, in µΩ·cm": 190, "the same from each cell alone, µΩ·cm": [195, 182, 192], "the same from η of 0.2 to 0.6 eV, µΩ·cm": 187, "states at the Fermi level, per eV and atom": 0.96}, "LDA": {"the residual resistivity, in µΩ·cm": 186, "the same from each cell alone, µΩ·cm": [191, 178, 188], "the same from η of 0.2 to 0.6 eV, µΩ·cm": 184, "states at the Fermi level, per eV and atom": 0.97}}, "the methods' range, as % of their mean": 10, "the relaxed cells, in PBEsol": {"density, g/cm³": 4.62, "shortest and typical distance from an atom of the first element to the nearest of the second, Å": {"O–O": [2.35, 2.88], "O–Si": [2.82, 3.17], "O–Ti": [1.92, 2.01], "Si–Si": [2.45, 3.4], "Si–Ti": [2.43, 2.51], "Ti–Ti": [2.23, 2.65]}}, "the first cell": {"vectors, Å": [[12.756, 0.0, 0.0], [0.0, 12.756, 0.0], [0.0, 0.0, 12.756]], "atoms, Å": [["O", 0.34, 4.39, 4.95], ["O", 2.34, 10.18, 5.75], ["O", 10.28, 9.97, 3.04], ["O", 3.5, 12.74, 6.12], ["O", 4.61, 4.13, 1.19], ["O", 2.96, 11.83, 11.91], ["O", 6.26, 3.44, 3.12], ["O", 4.08, 0.16, 8.57], ["O", 7.8, 10.69, 2.38], ["O", 4.74, 10.05, 12.22], ["O", 2.88, 12.55, 1.71], ["O", 1.26, 10.14, 1.04], ["O", 6.03, 6.25, 2.8], ["O", 9.22, 4.25, 11.86], ["Si", 12.25, 11.35, 6.43], ["Si", 3.73, 9.86, 8.47], ["Si", 0.67, 2.64, 7.66], ["Si", 5.27, 3.4, 6.48], ["Si", 2.99, 6.01, 8.33], ["Si", 10.23, 9.36, 12.65], ["Si", 0.18, 6.59, 10.85], ["Si", 2.28, 7.12, 4.3], ["Si", 7.49, 8.72, 4.91], ["Si", 6.32, 3.1, 10.95], ["Si", 1.61, 6.28, 0.7], ["Si", 5.86, 12.4, 4.6], ["Si", 0.04, 0.8, 3.68], ["Si", 7.25, 5.14, 8.34], ["Si", 6.97, 0.27, 0.29], ["Si", 0.6, 10.42, 10.12], ["Si", 7.74, 0.09, 8.02], ["Si", 3.17, 3.57, 10.97], ["Si", 0.76, 7.67, 6.7], ["Si", 10.45, 6.7, 2.59], ["Si", 10.31, 2.79, 1.71], ["Si", 6.0, 7.06, 11.18], ["Si", 9.9, 2.64, 5.19], ["Si", 10.29, 6.66, 6.44], ["Si", 4.67, 8.71, 2.09], ["Ti", 11.45, 8.94, 6.78], ["Ti", 6.1, 10.22, 3.45], ["Ti", 4.45, 1.62, 9.82], ["Ti", 11.96, 6.38, 8.32], ["Ti", 9.15, 5.37, 0.81], ["Ti", 7.77, 6.6, 6.24], ["Ti", 8.76, 10.87, 4.23], ["Ti", 1.67, 12.17, 5.28], ["Ti", 3.66, 1.68, 5.08], ["Ti", 4.15, 3.35, 2.96], ["Ti", 0.94, 4.71, 9.25], ["Ti", 2.72, 6.12, 11.05], ["Ti", 1.47, 5.25, 6.43], ["Ti", 6.22, 4.96, 4.45], ["Ti", 1.48, 1.99, 10.0], ["Ti", 5.21, 6.04, 7.0], ["Ti", 2.11, 8.63, 2.03], ["Ti", 7.52, 0.03, 2.71], ["Ti", 11.11, 10.64, 8.79], ["Ti", 9.67, 7.51, 8.88], ["Ti", 6.04, 2.07, 4.45], ["Ti", 10.2, 8.43, 4.44], ["Ti", 7.95, 6.78, 3.21], ["Ti", 8.51, 7.94, 11.54], ["Ti", 2.61, 3.85, 0.74], ["Ti", 5.31, 0.73, 6.97], ["Ti", 11.79, 1.12, 6.06], ["Ti", 11.52, 2.9, 9.33], ["Ti", 7.71, 5.28, 10.97], ["Ti", 11.86, 3.29, 3.76], ["Ti", 5.56, 11.63, 8.97], ["Ti", 12.02, 9.74, 1.74], ["Ti", 11.2, 11.36, 11.6], ["Ti", 9.59, 0.71, 12.63], ["Ti", 5.11, 2.21, 0.27], ["Ti", 7.1, 7.55, 8.93], ["Ti", 0.18, 2.36, 1.17], ["Ti", 8.16, 0.8, 5.49], ["Ti", 3.19, 8.16, 6.56], ["Ti", 9.58, 5.14, 4.47], ["Ti", 11.47, 8.6, 10.5], ["Ti", 12.27, 0.88, 11.31], ["Ti", 3.1, 9.91, 10.9], ["Ti", 11.82, 12.76, 1.31], ["Ti", 9.87, 0.26, 9.75], ["Ti", 7.85, 3.72, 6.25], ["Ti", 4.97, 12.13, 11.78], ["Ti", 7.04, 11.02, 6.37], ["Ti", 10.9, 3.09, 12.11], ["Ti", 1.37, 10.25, 7.59], ["Ti", 9.77, 11.72, 6.74], ["Ti", 7.18, 0.67, 10.58], ["Ti", 4.42, 7.69, 9.37], ["Ti", 8.3, 3.05, 3.24], ["Ti", 3.44, 10.69, 0.91], ["Ti", 11.54, 11.29, 3.98], ["Ti", 5.02, 4.99, 12.21], ["Ti", 0.15, 7.28, 2.59], ["Ti", 5.15, 7.53, 4.47], ["Ti", 11.42, 7.14, 0.2], ["Ti", 0.55, 4.17, 11.82], ["Ti", 2.71, 1.07, 12.54], ["Ti", 8.34, 10.51, 9.11], ["Ti", 2.65, 12.21, 9.88], ["Ti", 1.34, 11.55, 2.61], ["Ti", 10.09, 0.79, 3.34], ["Ti", 1.58, 4.76, 3.23], ["Ti", 4.8, 0.03, 2.14], ["Ti", 8.35, 11.03, 11.63], ["Ti", 1.01, 11.52, 12.36], ["Ti", 1.35, 2.57, 5.22], ["Ti", 10.58, 5.5, 10.86], ["Ti", 1.0, 8.7, 12.24], ["Ti", 8.84, 8.81, 1.91], ["Ti", 4.02, 6.09, 2.19], ["Ti", 8.04, 2.85, 0.15], ["Ti", 12.07, 4.87, 1.49], ["Ti", 8.87, 9.14, 6.97], ["Ti", 5.82, 8.84, 7.09], ["Ti", 12.74, 0.03, 8.64], ["Ti", 8.98, 2.94, 10.23], ["Ti", 6.85, 2.6, 8.48], ["Ti", 9.62, 11.28, 1.53], ["Ti", 6.6, 4.65, 1.63], ["Ti", 3.2, 3.45, 7.9], ["Ti", 1.52, 8.03, 9.17], ["Ti", 12.23, 6.29, 4.81], ["Ti", 4.02, 8.02, 12.55], ["Ti", 6.58, 7.24, 0.91], ["Ti", 4.23, 10.89, 6.15], ["Ti", 2.29, 1.51, 2.61], ["Ti", 3.66, 4.96, 5.09], ["Ti", 3.33, 9.71, 4.01], ["Ti", 6.43, 10.33, 0.8], ["Ti", 9.67, 4.75, 8.23], ["Ti", 5.05, 4.93, 9.58], ["Ti", 0.72, 9.37, 4.72], ["Ti", 2.43, 0.84, 7.56], ["Ti", 6.05, 9.54, 10.79], ["Ti", 9.63, 1.98, 7.62], ["Ti", 11.61, 4.07, 6.45]]}, "run_times": ["melting and quenching, on the learned potential PET-MAD-XS, 3 runs (140 atoms): 1,250 to 1,288 s each on 4 vCPUs (AMD EPYC).", "relaxations with the learned potential PET-MAD, and not DFT, 3 runs (140 atoms): 46 to 58 s each on 4 vCPUs (AMD EPYC).", "PBEsol relaxation, in VASP, 5 runs (140 atoms): 503 to 5,122 s each on 32 vCPUs (AMD EPYC, Intel Xeon).", "r²SCAN single point with optical matrix elements, in VASP, 3 runs (140 atoms): 1,519 to 2,978 s each on 32 vCPUs (AMD EPYC, Intel Xeon).", "PBEsol single point with optical matrix elements, in VASP, 3 runs (140 atoms): 1,177 to 3,620 s each on 32 vCPUs (AMD EPYC).", "LDA single point with optical matrix elements, in VASP, 3 runs (140 atoms): 1,010 to 1,496 s each on 32 vCPUs (AMD EPYC)."]}